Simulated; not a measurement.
{"formula": "FePt2", "space_group": "Cmcm", "property": "magnetic ground state among collinear orders", "method": {"name": "r²SCAN", "program": "dft", "known_error": "On metals of V to Ni other than oxides and halides in our tests, it told rightly whether a magnet has a net moment or is an antiferromagnet in 82 of 96, made strong magnets' net moments 14% too large on average, and gave moments to 13 of 22 that have no magnetic order. Its competing phases and elements may have used any of our builds. Put on one zero, their energies agreed within 0.13 meV per atom in nine of ten, but about one magnetic run in fifty ended in another state."}, "notes": ["The moments are spins alone, and a site's is that within a sphere whose radius is about 0.4 of its atom's shortest bond.", "A label such as Pt1 counts that element's sites, in the structure's order.", "The values with spin–orbit coupling rest on a further run, with no atom moved and the spins started along c. All the others leave it out.", "Moments that are too large can reverse the polarisation's sign, as they do in iron.", "r²SCAN puts the magnetic metals Cr, Fe and Co too low in energy beside many of their compounds, so one that has been made can seem unstable, most of all where that element is among its competing phases.", "In our tests r²SCAN made most magnetic metals' net moments too large, a few by over half. A weak moment can be several times too large, and even a large one may not be real."], "caution": "Some of these results are doubtful; see the notes after them.", "values": {"magnetic_order": "ferromagnetic", "kind_of_order_is_decided_in_this_method": true, "net_moment_μB_per_formula_unit": 4.02, "magnetisation_T": 1.08, "site_moments_μB": {"Fe": 3.41, "Pt1": 0.43, "Pt2": 0.32}, "spin_polarisation_at_fermi_level_percent": -38, "with_spin_orbit": {"sizes_of_spin_moments_μB": {"Fe": 3.42, "Pt": 0.38}, "net_spin_moment_μB_per_formula_unit": 4.05}, "without_it_on_the_same_k_points": {"sizes_of_spin_moments_μB": {"Fe": 3.44, "Pt": 0.42}, "net_spin_moment_μB_per_formula_unit": 4.14}, "list_of_orders": [{"order": "parallel spins", "energy_meV_per_magnetic_atom": 0}, {"order": "spins opposed in none of the Fe–Fe pairs at 2.77 Å, 1/4 at 3.69 Å, 1/4 at 4.83 Å and half at 7.09 Å", "energy_meV_per_magnetic_atom": 57}, {"order": "spins opposed in none of the Fe–Fe pairs at 2.77 Å, none at 3.69 Å, all at 4.83 Å and all at 7.09 Å", "energy_meV_per_magnetic_atom": 58}, {"order": "spins opposed in none of the Fe–Fe pairs at 2.77 Å, all at 3.69 Å, none at 4.83 Å and all at 7.09 Å", "energy_meV_per_magnetic_atom": 96}, {"order": "spins opposed in all of the Fe–Fe pairs at 2.77 Å, none at 3.69 Å, half at 4.83 Å and half at 7.09 Å", "energy_meV_per_magnetic_atom": 120}]}, "structure": {"cell": {"a": 2.773, "b": 13.908, "c": 4.516}, "sites": [["Fe", "4c", 0, 0.1047, 0.25], ["Pt", "4c", 0, 0.442, 0.25], ["Pt", "4c", 0, 0.7645, 0.25]], "relaxed_in": "r²SCAN", "starting_structure": "a calculated one from the Alexandria database"}, "ground_state": {"method": "r²SCAN", "program": "dft", "energy_above_hull_meV_per_atom": 36}, "notes_on_the_results": {"notes": ["By their coarse meshes of k-points, the list's energies can be several meV off.", "The polarisation is averaged over about 0.1 eV, and is negative since it favours the minority spin.", "Another structure of this formula, one from Alexandria in space group I4/mmm, lies 32 meV per atom below the crystal.", "This is the lowest state found from 13 collinear starts. The list's distances and energies, per Fe, are from rougher runs with fewer k-points, on the structure relaxed from parallel spins. With the two compared states relaxed and with the full k-points, the best other state (spins opposed in none of the pairs at 2.77 Å, none at 3.69 Å, all at 4.83 Å and all at 7.09 Å) lies 51 meV per Fe higher. The list leaves out further states, from +115 up."]}}